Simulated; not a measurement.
{"series": "dissociative adsorption, as the crystal changes (reaction: SiH₂Cl₂(g) → SiH₂Cl* + Cl*; face: (001)-2×1; cover of the other sites: H; strain: that of growth on Si; at the two atoms of one dimer (bare Si and bare Ge))", "what_changes": "the crystal", "about": "These values are gathered from the members' own records, and the series may have further members that aren't given here. A pair of members is compared in the methods that have both. The methods disagree on it if two put it in opposite orders, each by more than any stated margin, and it's otherwise too close to tell if one is within that margin. Signs are counted likewise. A percentage is null where the mean size is within the margin. Agreement between methods doesn't show that they're right.", "quantities": [{"quantity": "the barrier from the lowest earlier minimum on the surface to the saddle, in eV", "methods_and_checks": [{"for": ["Si", "Si₀.₇₅Ge₀.₂₅"], "about": "Plane-wave PAW DFT on slabs in the DFT code, with no zero-point terms. A learned potential proposed the structures, r²SCAN+rVV10 converged them, and any other method is a single point on those. This sort of step missed our check against measurements. Against 3 measured activation energies of hydrides' and HCl's sticking on Si(001) and Ge(001), with zero-point terms added and the lowest of our mechanisms for each, r²SCAN+rVV10 was off by 0.33 eV on average (98% of their mean size), and too low in each. On the same structures the error was 0.26 eV (77%) in HSE06-D3(BJ), 0.21 eV (62%) in rev-vdW-DF2, 0.19 eV (57%) in RPBE. An apparent activation energy of sticking is only a rough measure of the saddle's energy from the gas. RPBE has no dispersion term, so can put a state that dispersion binds, as it does a large adsorbed molecule, far too high. The methods' agreement is therefore also counted without it."}, {"for": ["Si₀.₅Ge₀.₅"], "about": "Plane-wave PAW DFT on slabs in the DFT code, with no zero-point terms. A learned potential proposed the structures, r²SCAN+rVV10 converged them, and any other method is a single point on those. This sort of step missed our check against measurements. Against 3 measured activation energies of hydrides' and HCl's sticking on Si(001) and Ge(001), with zero-point terms added and the lowest of our mechanisms for each, r²SCAN+rVV10 was off by 0.33 eV on average (98% of their mean size), and too low in each. On the same structures the error was 0.26 eV (77%) in HSE06-D3(BJ), 0.21 eV (62%) in rev-vdW-DF2, 0.19 eV (57%) in RPBE. An apparent activation energy of sticking is only a rough measure of the saddle's energy from the gas. RPBE has no dispersion term, so can put a state that dispersion binds, as it does a large adsorbed molecule, far too high. The methods' agreement is therefore also counted without it. A value “on a cluster” is a hybrid's on the slab, corrected to the named method on a cluster that is cut from it, and so isn't independent of that hybrid's."}], "members": [{"member": "Si", "r²SCAN+rVV10": 0.12, "HSE06-D3(BJ)": 0.12, "rev-vdW-DF2": 0.18, "RPBE": 0.17, "ωB97M-V": 0.21}, {"member": "Si₀.₅Ge₀.₅", "note": "Its own record lists a doubt.", "r²SCAN+rVV10": 0.14, "HSE06-D3(BJ)": 0.15, "rev-vdW-DF2": 0.24, "RPBE": 0.27, "ωB97M-V on a cluster": 0.25}, {"member": "Si₀.₇₅Ge₀.₂₅", "note": "Its own record lists a doubt.", "r²SCAN+rVV10": 0.13, "HSE06-D3(BJ)": 0.14, "rev-vdW-DF2": 0.2, "RPBE": 0.21, "ωB97M-V": 0.23}], "agreement": {"margin": 0.03, "all methods but RPBE and ωB97M-V on a cluster": {"on_each_member's_sign": {"agree": 3, "disagree": 0}, "on_each_pair's_order": {"agree": 0, "disagree": 0, "too_close_to_tell": 3}}, "all methods": {"on_each_member's_sign": {"agree": 3, "disagree": 0}, "on_each_pair's_order": {"agree": 0, "disagree": 0, "too_close_to_tell": 3}}, "HSE06-D3(BJ) against r²SCAN+rVV10": {"on_each_member's_sign": {"agree": 3, "disagree": 0}, "on_each_pair's_order": {"agree": 0, "disagree": 0, "too_close_to_tell": 3}, "mean_difference": 0.00667, "mean_absolute_difference_as_percent_of_the_mean_size": 5.1, "mean_absolute_difference_in_changes_between_members_as_percent_of_their_mean_size": null}, "rev-vdW-DF2 against r²SCAN+rVV10": {"on_each_member's_sign": {"agree": 3, "disagree": 0}, "on_each_pair's_order": {"agree": 0, "disagree": 0, "too_close_to_tell": 3}, "mean_difference": 0.0767, "mean_absolute_difference_as_percent_of_the_mean_size": 59.0, "mean_absolute_difference_in_changes_between_members_as_percent_of_their_mean_size": null}, "ωB97M-V against r²SCAN+rVV10": {"on_each_member's_sign": {"agree": 2, "disagree": 0}, "on_each_pair's_order": {"agree": 0, "disagree": 0, "too_close_to_tell": 1}, "mean_difference": 0.095, "mean_absolute_difference_as_percent_of_the_mean_size": 76.0, "mean_absolute_difference_in_changes_between_members_as_percent_of_their_mean_size": null}, "RPBE against r²SCAN+rVV10": {"on_each_member's_sign": {"agree": 3, "disagree": 0}, "on_each_pair's_order": {"agree": 0, "disagree": 0, "too_close_to_tell": 3}, "mean_difference": 0.0867, "mean_absolute_difference_as_percent_of_the_mean_size": 66.7, "mean_absolute_difference_in_changes_between_members_as_percent_of_their_mean_size": null}}}, {"quantity": "the largest rise on the whole way from the reactants to the products, any desorption included, in eV", "methods_and_checks": [{"for": ["Si", "Si₀.₇₅Ge₀.₂₅"], "about": "Plane-wave PAW DFT on slabs in the DFT code, with no zero-point terms. A learned potential proposed the structures, r²SCAN+rVV10 converged them, and any other method is a single point on those. This sort of step missed our check against measurements. Against 3 measured activation energies of hydrides' and HCl's sticking on Si(001) and Ge(001), with zero-point terms added and the lowest of our mechanisms for each, r²SCAN+rVV10 was off by 0.33 eV on average (98% of their mean size), and too low in each. On the same structures the error was 0.26 eV (77%) in HSE06-D3(BJ), 0.21 eV (62%) in rev-vdW-DF2, 0.19 eV (57%) in RPBE. An apparent activation energy of sticking is only a rough measure of the saddle's energy from the gas. RPBE has no dispersion term, so can put a state that dispersion binds, as it does a large adsorbed molecule, far too high. The methods' agreement is therefore also counted without it."}, {"for": ["Si₀.₅Ge₀.₅"], "about": "Plane-wave PAW DFT on slabs in the DFT code, with no zero-point terms. A learned potential proposed the structures, r²SCAN+rVV10 converged them, and any other method is a single point on those. This sort of step missed our check against measurements. Against 3 measured activation energies of hydrides' and HCl's sticking on Si(001) and Ge(001), with zero-point terms added and the lowest of our mechanisms for each, r²SCAN+rVV10 was off by 0.33 eV on average (98% of their mean size), and too low in each. On the same structures the error was 0.26 eV (77%) in HSE06-D3(BJ), 0.21 eV (62%) in rev-vdW-DF2, 0.19 eV (57%) in RPBE. An apparent activation energy of sticking is only a rough measure of the saddle's energy from the gas. RPBE has no dispersion term, so can put a state that dispersion binds, as it does a large adsorbed molecule, far too high. The methods' agreement is therefore also counted without it. A value “on a cluster” is a hybrid's on the slab, corrected to the named method on a cluster that is cut from it, and so isn't independent of that hybrid's."}], "members": [{"member": "Si", "r²SCAN+rVV10": 0.12, "HSE06-D3(BJ)": 0.12, "rev-vdW-DF2": 0.18, "RPBE": 0.3, "ωB97M-V": 0.21}, {"member": "Si₀.₅Ge₀.₅", "note": "Its own record lists a doubt.", "r²SCAN+rVV10": 0.14, "HSE06-D3(BJ)": 0.15, "rev-vdW-DF2": 0.24, "RPBE": 0.39, "ωB97M-V on a cluster": 0.25}, {"member": "Si₀.₇₅Ge₀.₂₅", "note": "Its own record lists a doubt.", "r²SCAN+rVV10": 0.13, "HSE06-D3(BJ)": 0.14, "rev-vdW-DF2": 0.2, "RPBE": 0.35, "ωB97M-V": 0.23}], "agreement": {"margin": 0.03, "all methods but RPBE and ωB97M-V on a cluster": {"on_each_member's_sign": {"agree": 3, "disagree": 0}, "on_each_pair's_order": {"agree": 0, "disagree": 0, "too_close_to_tell": 3}}, "all methods": {"on_each_member's_sign": {"agree": 3, "disagree": 0}, "on_each_pair's_order": {"agree": 0, "disagree": 0, "too_close_to_tell": 3}}, "HSE06-D3(BJ) against r²SCAN+rVV10": {"on_each_member's_sign": {"agree": 3, "disagree": 0}, "on_each_pair's_order": {"agree": 0, "disagree": 0, "too_close_to_tell": 3}, "mean_difference": 0.00667, "mean_absolute_difference_as_percent_of_the_mean_size": 5.1, "mean_absolute_difference_in_changes_between_members_as_percent_of_their_mean_size": null}, "rev-vdW-DF2 against r²SCAN+rVV10": {"on_each_member's_sign": {"agree": 3, "disagree": 0}, "on_each_pair's_order": {"agree": 0, "disagree": 0, "too_close_to_tell": 3}, "mean_difference": 0.0767, "mean_absolute_difference_as_percent_of_the_mean_size": 59.0, "mean_absolute_difference_in_changes_between_members_as_percent_of_their_mean_size": null}, "ωB97M-V against r²SCAN+rVV10": {"on_each_member's_sign": {"agree": 2, "disagree": 0}, "on_each_pair's_order": {"agree": 0, "disagree": 0, "too_close_to_tell": 1}, "mean_difference": 0.095, "mean_absolute_difference_as_percent_of_the_mean_size": 76.0, "mean_absolute_difference_in_changes_between_members_as_percent_of_their_mean_size": null}, "RPBE against r²SCAN+rVV10": {"on_each_member's_sign": {"agree": 3, "disagree": 0}, "on_each_pair's_order": {"agree": 0, "disagree": 0, "too_close_to_tell": 3}, "mean_difference": 0.217, "mean_absolute_difference_as_percent_of_the_mean_size": 166.7, "mean_absolute_difference_in_changes_between_members_as_percent_of_their_mean_size": null}}}, {"quantity": "the saddle's energy from the gas, in eV", "methods_and_checks": [{"for": ["Si", "Si₀.₇₅Ge₀.₂₅"], "about": "Plane-wave PAW DFT on slabs in the DFT code, with no zero-point terms. A learned potential proposed the structures, r²SCAN+rVV10 converged them, and any other method is a single point on those. This sort of step missed our check against measurements. Against 3 measured activation energies of hydrides' and HCl's sticking on Si(001) and Ge(001), with zero-point terms added and the lowest of our mechanisms for each, r²SCAN+rVV10 was off by 0.33 eV on average (98% of their mean size), and too low in each. On the same structures the error was 0.26 eV (77%) in HSE06-D3(BJ), 0.21 eV (62%) in rev-vdW-DF2, 0.19 eV (57%) in RPBE. An apparent activation energy of sticking is only a rough measure of the saddle's energy from the gas. RPBE has no dispersion term, so can put a state that dispersion binds, as it does a large adsorbed molecule, far too high. The methods' agreement is therefore also counted without it."}, {"for": ["Si₀.₅Ge₀.₅"], "about": "Plane-wave PAW DFT on slabs in the DFT code, with no zero-point terms. A learned potential proposed the structures, r²SCAN+rVV10 converged them, and any other method is a single point on those. This sort of step missed our check against measurements. Against 3 measured activation energies of hydrides' and HCl's sticking on Si(001) and Ge(001), with zero-point terms added and the lowest of our mechanisms for each, r²SCAN+rVV10 was off by 0.33 eV on average (98% of their mean size), and too low in each. On the same structures the error was 0.26 eV (77%) in HSE06-D3(BJ), 0.21 eV (62%) in rev-vdW-DF2, 0.19 eV (57%) in RPBE. An apparent activation energy of sticking is only a rough measure of the saddle's energy from the gas. RPBE has no dispersion term, so can put a state that dispersion binds, as it does a large adsorbed molecule, far too high. The methods' agreement is therefore also counted without it. A value “on a cluster” is a hybrid's on the slab, corrected to the named method on a cluster that is cut from it, and so isn't independent of that hybrid's."}], "members": [{"member": "Si", "r²SCAN+rVV10": -0.31, "HSE06-D3(BJ)": -0.44, "rev-vdW-DF2": -0.23, "RPBE": 0.3, "ωB97M-V": -0.36}, {"member": "Si₀.₅Ge₀.₅", "note": "Its own record lists a doubt.", "r²SCAN+rVV10": -0.26, "HSE06-D3(BJ)": -0.39, "rev-vdW-DF2": -0.14, "RPBE": 0.39, "ωB97M-V on a cluster": -0.28}, {"member": "Si₀.₇₅Ge₀.₂₅", "note": "Its own record lists a doubt.", "r²SCAN+rVV10": -0.28, "HSE06-D3(BJ)": -0.4, "rev-vdW-DF2": -0.18, "RPBE": 0.35, "ωB97M-V": -0.33}], "agreement": {"margin": 0.03, "all methods but RPBE and ωB97M-V on a cluster": {"on_each_member's_sign": {"agree": 3, "disagree": 0}, "on_each_pair's_order": {"agree": 1, "disagree": 0, "too_close_to_tell": 2}}, "all methods": {"on_each_member's_sign": {"agree": 0, "disagree": 3}, "on_each_pair's_order": {"agree": 1, "disagree": 0, "too_close_to_tell": 2}}, "HSE06-D3(BJ) against r²SCAN+rVV10": {"on_each_member's_sign": {"agree": 3, "disagree": 0}, "on_each_pair's_order": {"agree": 1, "disagree": 0, "too_close_to_tell": 2}, "mean_difference": -0.127, "mean_absolute_difference_as_percent_of_the_mean_size": 44.7, "mean_absolute_difference_in_changes_between_members_as_percent_of_their_mean_size": 20.0}, "rev-vdW-DF2 against r²SCAN+rVV10": {"on_each_member's_sign": {"agree": 3, "disagree": 0}, "on_each_pair's_order": {"agree": 1, "disagree": 0, "too_close_to_tell": 2}, "mean_difference": 0.1, "mean_absolute_difference_as_percent_of_the_mean_size": 35.3, "mean_absolute_difference_in_changes_between_members_as_percent_of_their_mean_size": 80.0}, "ωB97M-V against r²SCAN+rVV10": {"on_each_member's_sign": {"agree": 2, "disagree": 0}, "on_each_pair's_order": {"agree": 0, "disagree": 0, "too_close_to_tell": 1}, "mean_difference": -0.05, "mean_absolute_difference_as_percent_of_the_mean_size": 16.9, "mean_absolute_difference_in_changes_between_members_as_percent_of_their_mean_size": null}, "RPBE against r²SCAN+rVV10": {"on_each_member's_sign": {"agree": 0, "disagree": 3}, "on_each_pair's_order": {"agree": 1, "disagree": 0, "too_close_to_tell": 2}, "mean_difference": 0.63, "mean_absolute_difference_as_percent_of_the_mean_size": 222.4, "mean_absolute_difference_in_changes_between_members_as_percent_of_their_mean_size": 80.0}}}, {"quantity": "the adsorption energy, in eV", "methods_and_checks": [{"for": ["Si", "Si₀.₇₅Ge₀.₂₅"], "about": "Plane-wave PAW DFT on slabs in the DFT code, with no zero-point terms. A learned potential proposed the structures, r²SCAN+rVV10 converged them, and any other method is a single point on those. This sort of step missed our check against measurements. Against 3 measured activation energies of hydrides' and HCl's sticking on Si(001) and Ge(001), with zero-point terms added and the lowest of our mechanisms for each, r²SCAN+rVV10 was off by 0.33 eV on average (98% of their mean size), and too low in each. On the same structures the error was 0.26 eV (77%) in HSE06-D3(BJ), 0.21 eV (62%) in rev-vdW-DF2, 0.19 eV (57%) in RPBE. An apparent activation energy of sticking is only a rough measure of the saddle's energy from the gas. RPBE has no dispersion term, so can put a state that dispersion binds, as it does a large adsorbed molecule, far too high. The methods' agreement is therefore also counted without it."}, {"for": ["Si₀.₅Ge₀.₅"], "about": "Plane-wave PAW DFT on slabs in the DFT code, with no zero-point terms. A learned potential proposed the structures, r²SCAN+rVV10 converged them, and any other method is a single point on those. This sort of step missed our check against measurements. Against 3 measured activation energies of hydrides' and HCl's sticking on Si(001) and Ge(001), with zero-point terms added and the lowest of our mechanisms for each, r²SCAN+rVV10 was off by 0.33 eV on average (98% of their mean size), and too low in each. On the same structures the error was 0.26 eV (77%) in HSE06-D3(BJ), 0.21 eV (62%) in rev-vdW-DF2, 0.19 eV (57%) in RPBE. An apparent activation energy of sticking is only a rough measure of the saddle's energy from the gas. RPBE has no dispersion term, so can put a state that dispersion binds, as it does a large adsorbed molecule, far too high. The methods' agreement is therefore also counted without it. A value “on a cluster” is a hybrid's on the slab, corrected to the named method on a cluster that is cut from it, and so isn't independent of that hybrid's."}], "members": [{"member": "Si", "r²SCAN+rVV10": -0.43, "HSE06-D3(BJ)": -0.56, "rev-vdW-DF2": -0.42, "RPBE": 0.13, "ωB97M-V": -0.58}, {"member": "Si₀.₅Ge₀.₅", "note": "Its own record lists a doubt.", "r²SCAN+rVV10": -0.4, "HSE06-D3(BJ)": -0.53, "rev-vdW-DF2": -0.37, "RPBE": 0.12, "ωB97M-V on a cluster": -0.53}, {"member": "Si₀.₇₅Ge₀.₂₅", "note": "Its own record lists a doubt.", "r²SCAN+rVV10": -0.41, "HSE06-D3(BJ)": -0.54, "rev-vdW-DF2": -0.39, "RPBE": 0.14, "ωB97M-V": -0.55}], "agreement": {"margin": 0.03, "all methods but RPBE and ωB97M-V on a cluster": {"on_each_member's_sign": {"agree": 3, "disagree": 0}, "on_each_pair's_order": {"agree": 0, "disagree": 0, "too_close_to_tell": 3}}, "all methods": {"on_each_member's_sign": {"agree": 0, "disagree": 3}, "on_each_pair's_order": {"agree": 0, "disagree": 0, "too_close_to_tell": 3}}, "HSE06-D3(BJ) against r²SCAN+rVV10": {"on_each_member's_sign": {"agree": 3, "disagree": 0}, "on_each_pair's_order": {"agree": 0, "disagree": 0, "too_close_to_tell": 3}, "mean_difference": -0.13, "mean_absolute_difference_as_percent_of_the_mean_size": 31.5, "mean_absolute_difference_in_changes_between_members_as_percent_of_their_mean_size": null}, "rev-vdW-DF2 against r²SCAN+rVV10": {"on_each_member's_sign": {"agree": 3, "disagree": 0}, "on_each_pair's_order": {"agree": 0, "disagree": 0, "too_close_to_tell": 3}, "mean_difference": 0.02, "mean_absolute_difference_as_percent_of_the_mean_size": 4.8, "mean_absolute_difference_in_changes_between_members_as_percent_of_their_mean_size": null}, "ωB97M-V against r²SCAN+rVV10": {"on_each_member's_sign": {"agree": 2, "disagree": 0}, "on_each_pair's_order": {"agree": 0, "disagree": 0, "too_close_to_tell": 1}, "mean_difference": -0.145, "mean_absolute_difference_as_percent_of_the_mean_size": 34.5, "mean_absolute_difference_in_changes_between_members_as_percent_of_their_mean_size": null}, "RPBE against r²SCAN+rVV10": {"on_each_member's_sign": {"agree": 0, "disagree": 3}, "on_each_pair's_order": {"agree": 0, "disagree": 0, "too_close_to_tell": 3}, "mean_difference": 0.543, "mean_absolute_difference_as_percent_of_the_mean_size": 131.5, "mean_absolute_difference_in_changes_between_members_as_percent_of_their_mean_size": null}}}, {"quantity": "the reaction energy, in eV", "methods_and_checks": [{"for": ["Si", "Si₀.₇₅Ge₀.₂₅"], "about": "Plane-wave PAW DFT on slabs in the DFT code, with no zero-point terms. A learned potential proposed the structures, r²SCAN+rVV10 converged them, and any other method is a single point on those. This sort of step missed our check against measurements. Against 3 measured activation energies of hydrides' and HCl's sticking on Si(001) and Ge(001), with zero-point terms added and the lowest of our mechanisms for each, r²SCAN+rVV10 was off by 0.33 eV on average (98% of their mean size), and too low in each. On the same structures the error was 0.26 eV (77%) in HSE06-D3(BJ), 0.21 eV (62%) in rev-vdW-DF2, 0.19 eV (57%) in RPBE. An apparent activation energy of sticking is only a rough measure of the saddle's energy from the gas. RPBE has no dispersion term, so can put a state that dispersion binds, as it does a large adsorbed molecule, far too high. The methods' agreement is therefore also counted without it."}, {"for": ["Si₀.₅Ge₀.₅"], "about": "Plane-wave PAW DFT on slabs in the DFT code, with no zero-point terms. A learned potential proposed the structures, r²SCAN+rVV10 converged them, and any other method is a single point on those. This sort of step missed our check against measurements. Against 3 measured activation energies of hydrides' and HCl's sticking on Si(001) and Ge(001), with zero-point terms added and the lowest of our mechanisms for each, r²SCAN+rVV10 was off by 0.33 eV on average (98% of their mean size), and too low in each. On the same structures the error was 0.26 eV (77%) in HSE06-D3(BJ), 0.21 eV (62%) in rev-vdW-DF2, 0.19 eV (57%) in RPBE. An apparent activation energy of sticking is only a rough measure of the saddle's energy from the gas. RPBE has no dispersion term, so can put a state that dispersion binds, as it does a large adsorbed molecule, far too high. The methods' agreement is therefore also counted without it. A value “on a cluster” is a hybrid's on the slab, corrected to the named method on a cluster that is cut from it, and so isn't independent of that hybrid's."}], "members": [{"member": "Si", "r²SCAN+rVV10": -2.19, "HSE06-D3(BJ)": -2.37, "rev-vdW-DF2": -1.95, "RPBE": -1.28, "ωB97M-V": -2.34}, {"member": "Si₀.₅Ge₀.₅", "note": "Its own record lists a doubt.", "r²SCAN+rVV10": -2.1, "HSE06-D3(BJ)": -2.28, "rev-vdW-DF2": -1.79, "RPBE": -1.21, "ωB97M-V on a cluster": -2.21}, {"member": "Si₀.₇₅Ge₀.₂₅", "note": "Its own record lists a doubt.", "r²SCAN+rVV10": -2.13, "HSE06-D3(BJ)": -2.3, "rev-vdW-DF2": -1.87, "RPBE": -1.28, "ωB97M-V": -2.27}], "agreement": {"margin": 0.03, "all methods but RPBE and ωB97M-V on a cluster": {"on_each_member's_sign": {"agree": 3, "disagree": 0}, "on_each_pair's_order": {"agree": 2, "disagree": 0, "too_close_to_tell": 1}}, "all methods": {"on_each_member's_sign": {"agree": 3, "disagree": 0}, "on_each_pair's_order": {"agree": 1, "disagree": 0, "too_close_to_tell": 2}}, "HSE06-D3(BJ) against r²SCAN+rVV10": {"on_each_member's_sign": {"agree": 3, "disagree": 0}, "on_each_pair's_order": {"agree": 2, "disagree": 0, "too_close_to_tell": 1}, "mean_difference": -0.177, "mean_absolute_difference_as_percent_of_the_mean_size": 8.3, "mean_absolute_difference_in_changes_between_members_as_percent_of_their_mean_size": 11.1}, "rev-vdW-DF2 against r²SCAN+rVV10": {"on_each_member's_sign": {"agree": 3, "disagree": 0}, "on_each_pair's_order": {"agree": 2, "disagree": 0, "too_close_to_tell": 1}, "mean_difference": 0.27, "mean_absolute_difference_as_percent_of_the_mean_size": 12.6, "mean_absolute_difference_in_changes_between_members_as_percent_of_their_mean_size": 77.8}, "ωB97M-V against r²SCAN+rVV10": {"on_each_member's_sign": {"agree": 2, "disagree": 0}, "on_each_pair's_order": {"agree": 1, "disagree": 0}, "mean_difference": -0.145, "mean_absolute_difference_as_percent_of_the_mean_size": 6.7, "mean_absolute_difference_in_changes_between_members_as_percent_of_their_mean_size": 16.7}, "RPBE against r²SCAN+rVV10": {"on_each_member's_sign": {"agree": 3, "disagree": 0}, "on_each_pair's_order": {"agree": 1, "disagree": 0, "too_close_to_tell": 2}, "mean_difference": 0.883, "mean_absolute_difference_as_percent_of_the_mean_size": 41.3, "mean_absolute_difference_in_changes_between_members_as_percent_of_their_mean_size": 66.7}}}]}